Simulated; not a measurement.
{"formula": "PbMoO4", "space_group": "I4_1/a", "property": "the optical frequencies, with the atoms that move in each", "method": {"name": "lattice dynamics at Γ, starting from the crystal as relaxed in HSEsol", "program": "our DFT code", "run_in": "HSEsol", "as_run": ["Our DFT code calculated the vibrations at Γ by perturbation theory in HSEsol, for the relaxed crystal. The force constants come from a coarser k-mesh than usual, and are corrected by the change that r²SCAN shows between the two."], "in_general": "The harmonic frequencies at the zone centre of the primitive cell are calculated in the ground state's own method and magnetic order, for a metal or an insulator. They leave out the longitudinal shift, anharmonicity and the rest of the zone, so they can't show that a crystal is stable. Against 15 or more crystals' measurements, r²SCAN's and HSE06's highest frequency was typically 2 or 3% off, more if soft. Our DFT code gives the force constants, or VASP the forces on displaced atoms, from which our own scripts take them. The scripts impose the crystal's symmetry and the acoustic sum rule, and find the modes."}, "notes": ["Our DFT code calculated the vibrations at Γ by perturbation theory in HSEsol, for the relaxed crystal. The force constants come from a coarser k-mesh than usual, and are corrected by the change that r²SCAN shows between the two."], "values": {"lowest_optical_vibration_at_Γ_in_cm⁻¹": 61, "highest_vibration_at_Γ_without_the_longitudinal_shift_in_cm⁻¹": 926}, "structure": {"origin_choice": 2, "cell": {"a": 5.409, "c": 11.934}, "sites": [["Pb", "4a", 0, 0.25, 0.125], ["Mo", "4b", 0, 0.25, 0.625], ["O", "16f", 0.1389, 0.0174, 0.7063]], "relaxed_in": "HSEsol", "starting_structure": "a measured one from the Crystallography Open Database"}, "notes_on_the_results": {"notes": ["Optical vibrations at Γ in cm⁻¹, each with the element that has the largest share of its kinetic energy: 61 (×2, 96% Pb), 67 (43% Pb), 69 (59% Pb), 76 (44% Mo), 80 (×2, 36% O), 111 (×2, 49% Mo), 114 (×2, 90% O), 181 (100% O), 199 (×2, 82% O), 220 (100% O), 263 (85% O), 305 (×2, 81% O), 322 (100% O), 325 (100% O), 365 (97% O), 368 (×2, 92% O), 379 (95% O), 399 (100% O), 783 (×2, 76% O), 788 (81% O), 791 (×2, 76% O), 807 (74% O), 925 (100% O), 926 (100% O). In a polar crystal these are the transverse frequencies.", "Each element's frequency in cm⁻¹, if one of its atoms moved in every primitive cell, all in step, with the other atoms held, as a root mean square over sites and directions: Pb 68, Mo 406 and O 494. The root mean square of all the frequencies at Γ, with the three acoustic ones as zero, is 437 cm⁻¹."]}, "run_times": {"this_calculation": ["Our DFT code, HSEsol DFPT Γ-point phonons with their ground state (12 atoms, 32 k-points): 8.4 min on 16 vCPUs (Intel Xeon).", "Our DFT code, r²SCAN DFPT Γ-point phonons with their ground state, 2 runs (12 atoms): 96 s (75 k-points) and 2.1 min (32 k-points) on 16 vCPUs (Intel Xeon).", "Together these used 3.2 vCPU-hours."]}}